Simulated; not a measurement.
{"formula": "BiTa7O19", "space_group": "P-6c2", "property": "infrared spectrum", "method": {"name": "r²SCAN, from the harmonic vibrations at Γ and the Born charges", "program": "dft", "known_error": "In our tests of r²SCAN on 200 measured infrared and Raman lines of 41 crystals, half of the frequencies were within 1.6% and nine in ten within 7%, soft ones worst, but no intensity was compared with a measurement."}, "notes": ["By symmetry, the optical modes are 13A1′ + 26E″, seen in Raman spectra alone; 13A2″, seen in infrared spectra alone; 27E′, seen in both Raman and infrared spectra; and 12A1″ + 15A2′, seen in neither.", "Only a few kinds of bond are examined in naming a mode's motion, so it may also stretch others.", "The lines are at their harmonic, transverse frequencies. Stability away from Γ wasn't calculated. Intensities are areas, averaged over directions and for a mole of the formula as it's written. A relative one has the largest as 100, and is null where symmetry forbids the line. Brackets give the direction of the field that is absorbed. Only the main shares of the kinetic energy are given.", "The values leave out spin–orbit coupling.", "The remaining notes are on the crystal's structure and ground state.", "With spin–orbit coupling a gap in r²SCAN is usually too narrow, so it needn't be nearer the real one than the gap without."], "caution": "Some of these results are doubtful; see the notes after them.", "values": {"infrared_active_lines": 40, "strongest_line_cm-1": 267, "its_intensity_km_per_mol": 6200, "total_intensity_km_per_mol": 48644, "highest_polar_longitudinal_frequency_cm-1": 992, "lines": [{"frequency_cm-1": 41, "symmetry": "E″", "relative_intensity": null, "raman_active": true, "kinetic_energy": "Ta 67%, Bi 24%"}, {"frequency_cm-1": 46, "symmetry": "E′ (⊥ c)", "relative_intensity": 0, "raman_active": true, "kinetic_energy": "Ta 84%"}, {"frequency_cm-1": 50, "symmetry": "A2″ (∥ c)", "relative_intensity": 4, "raman_active": false, "kinetic_energy": "Bi 78%, Ta 18%"}, {"frequency_cm-1": 52, "symmetry": "A2′", "relative_intensity": null, "raman_active": false, "kinetic_energy": "Bi 87%"}, {"frequency_cm-1": 55, "symmetry": "E″", "relative_intensity": null, "raman_active": true, "kinetic_energy": "Bi 54%, Ta 45%"}, {"frequency_cm-1": 56, "symmetry": "E″", "relative_intensity": null, "raman_active": true, "kinetic_energy": "Ta 94%"}, {"frequency_cm-1": 66, "symmetry": "E′ (⊥ c)", "relative_intensity": 1, "raman_active": true, "kinetic_energy": "Bi 67%, Ta 30%"}, {"frequency_cm-1": 90, "symmetry": "E″", "relative_intensity": null, "raman_active": true, "kinetic_energy": "Ta 95%"}, {"frequency_cm-1": 94, "symmetry": "A1″", "relative_intensity": null, "raman_active": false, "kinetic_energy": "Ta 79%, O 21%"}, {"frequency_cm-1": 122, "symmetry": "A2′", "relative_intensity": null, "raman_active": false, "kinetic_energy": "Ta 75%, O 25%"}, {"frequency_cm-1": 130, "symmetry": "E″", "relative_intensity": null, "raman_active": true, "kinetic_energy": "Ta 87%"}, {"frequency_cm-1": 135, "symmetry": "E′ (⊥ c)", "relative_intensity": 34, "raman_active": true, "kinetic_energy": "Ta 63%, O 25%"}, {"frequency_cm-1": 152, "symmetry": "E″", "relative_intensity": null, "raman_active": true, "kinetic_energy": "Ta 55%, O 38%"}, {"frequency_cm-1": 154, "symmetry": "E′ (⊥ c)", "relative_intensity": 17, "raman_active": true, "kinetic_energy": "O 52%, Ta 48%"}, {"frequency_cm-1": 154, "symmetry": "A2″ (∥ c)", "relative_intensity": 75, "raman_active": false, "kinetic_energy": "Ta 54%, O 44%"}, {"frequency_cm-1": 154, "symmetry": "A1′", "relative_intensity": null, "raman_active": true, "kinetic_energy": "Ta 69%, O 31%"}, {"frequency_cm-1": 158, "symmetry": "A2′", "relative_intensity": null, "raman_active": false, "kinetic_energy": "Ta 83%, O 17%"}, {"frequency_cm-1": 160, "symmetry": "E′ (⊥ c)", "relative_intensity": 13, "raman_active": true, "kinetic_energy": "Ta 58%, O 42%"}, {"frequency_cm-1": 160, "symmetry": "A2″ (∥ c)", "relative_intensity": 22, "raman_active": false, "kinetic_energy": "Ta 85%"}, {"frequency_cm-1": 164, "symmetry": "E″", "relative_intensity": null, "raman_active": true, "kinetic_energy": "Ta 62%, O 38%"}, {"frequency_cm-1": 165, "symmetry": "A1″", "relative_intensity": null, "raman_active": false, "kinetic_energy": "Ta 94%"}, {"frequency_cm-1": 172, "symmetry": "A1′", "relative_intensity": null, "raman_active": true, "kinetic_energy": "Ta 80%, O 20%"}, {"frequency_cm-1": 174, "symmetry": "E″", "relative_intensity": null, "raman_active": true, "kinetic_energy": "Ta 64%, O 33%"}, {"frequency_cm-1": 176, "symmetry": "E′ (⊥ c)", "relative_intensity": 22, "raman_active": true, "kinetic_energy": "O 68%, Ta 31%"}, {"frequency_cm-1": 182, "symmetry": "E′ (⊥ c)", "relative_intensity": 1, "raman_active": true, "kinetic_energy": "O 64%, Ta 35%"}, {"frequency_cm-1": 186, "symmetry": "A2′", "relative_intensity": null, "raman_active": false, "kinetic_energy": "O 93%"}, {"frequency_cm-1": 191, "symmetry": "A1′", "relative_intensity": null, "raman_active": true, "kinetic_energy": "O 98%"}, {"frequency_cm-1": 197, "symmetry": "A2″ (∥ c)", "relative_intensity": 9, "raman_active": false, "kinetic_energy": "O 81%, Ta 17%"}, {"frequency_cm-1": 200, "symmetry": "A2′", "relative_intensity": null, "raman_active": false, "kinetic_energy": "O 72%, Ta 24%"}, {"frequency_cm-1": 202, "symmetry": "E′ (⊥ c)", "relative_intensity": 0, "raman_active": true, "kinetic_energy": "O 70%, Ta 30%"}, {"frequency_cm-1": 217, "symmetry": "A2′", "relative_intensity": null, "raman_active": false, "kinetic_energy": "Ta 49%, O 45%"}, {"frequency_cm-1": 217, "symmetry": "E″", "relative_intensity": null, "raman_active": true, "kinetic_energy": "O 89%"}, {"frequency_cm-1": 218, "symmetry": "A1″", "relative_intensity": null, "raman_active": false, "kinetic_energy": "O 72%, Ta 28%"}, {"frequency_cm-1": 220, "symmetry": "E′ (⊥ c)", "relative_intensity": 15, "raman_active": true, "kinetic_energy": "O 53%, Ta 47%"}, {"frequency_cm-1": 222, "symmetry": "A1′", "relative_intensity": null, "raman_active": true, "kinetic_energy": "O 58%, Ta 42%"}, {"frequency_cm-1": 226, "symmetry": "A2″ (∥ c)", "relative_intensity": 3, "raman_active": false, "kinetic_energy": "Ta 61%, O 36%"}, {"frequency_cm-1": 229, "symmetry": "A2′", "relative_intensity": null, "raman_active": false, "kinetic_energy": "Ta 84%, O 16%"}, {"frequency_cm-1": 239, "symmetry": "A1″", "relative_intensity": null, "raman_active": false, "kinetic_energy": "Ta 67%, O 33%"}, {"frequency_cm-1": 240, "symmetry": "E″", "relative_intensity": null, "raman_active": true, "kinetic_energy": "O 97%"}, {"frequency_cm-1": 241, "symmetry": "A1′", "relative_intensity": null, "raman_active": true, "kinetic_energy": "O 50%, Ta 50%"}, {"frequency_cm-1": 256, "symmetry": "E′ (⊥ c)", "relative_intensity": 18, "raman_active": true, "kinetic_energy": "O 52%, Ta 47%"}, {"frequency_cm-1": 260, "symmetry": "A2″ (∥ c)", "relative_intensity": 66, "raman_active": false, "kinetic_energy": "Ta 69%, O 29%"}, {"frequency_cm-1": 267, "symmetry": "E′ (⊥ c)", "relative_intensity": 100, "raman_active": true, "kinetic_energy": "O 58%, Ta 42%"}, {"frequency_cm-1": 275, "symmetry": "E″", "relative_intensity": null, "raman_active": true, "kinetic_energy": "O 83%, Ta 17%"}, {"frequency_cm-1": 285, "symmetry": "E″", "relative_intensity": null, "raman_active": true, "kinetic_energy": "O 59%, Ta 41%"}, {"frequency_cm-1": 292, "symmetry": "A2″ (∥ c)", "relative_intensity": 18, "raman_active": false, "kinetic_energy": "O 88%"}, {"frequency_cm-1": 293, "symmetry": "E′ (⊥ c)", "relative_intensity": 0, "raman_active": true, "kinetic_energy": "O 79%, Ta 20%"}, {"frequency_cm-1": 304, "symmetry": "A2′", "relative_intensity": null, "raman_active": false, "kinetic_energy": "O 79%, Ta 21%"}, {"frequency_cm-1": 304, "symmetry": "E″", "relative_intensity": null, "raman_active": true, "kinetic_energy": "O 75%, Ta 24%"}, {"frequency_cm-1": 310, "symmetry": "A1′", "relative_intensity": null, "raman_active": true, "kinetic_energy": "O 79%, Ta 21%"}, {"frequency_cm-1": 310, "symmetry": "E′ (⊥ c)", "relative_intensity": 2, "raman_active": true, "kinetic_energy": "O 95%"}, {"frequency_cm-1": 312, "symmetry": "A1″", "relative_intensity": null, "raman_active": false, "kinetic_energy": "O 94%"}, {"frequency_cm-1": 319, "symmetry": "A2″ (∥ c)", "relative_intensity": 6, "raman_active": false, "kinetic_energy": "O 96%"}, {"frequency_cm-1": 321, "symmetry": "E′ (⊥ c)", "relative_intensity": 32, "raman_active": true, "kinetic_energy": "O 80%, Ta 20%"}, {"frequency_cm-1": 323, "symmetry": "E′ (⊥ c)", "relative_intensity": 2, "raman_active": true, "kinetic_energy": "O 83%, Ta 16%"}, {"frequency_cm-1": 325, "symmetry": "E″", "relative_intensity": null, "raman_active": true, "kinetic_energy": "O 79%, Ta 21%"}, {"frequency_cm-1": 327, "symmetry": "A1″", "relative_intensity": null, "raman_active": false, "kinetic_energy": "O 98%"}, {"frequency_cm-1": 345, "symmetry": "A2′", "relative_intensity": null, "raman_active": false, "kinetic_energy": "O 96%"}, {"frequency_cm-1": 349, "symmetry": "A1′", "relative_intensity": null, "raman_active": true, "kinetic_energy": "O 98%"}, {"frequency_cm-1": 349, "symmetry": "E′ (⊥ c)", "relative_intensity": 0, "raman_active": true, "kinetic_energy": "O 76%, Ta 24%"}, {"frequency_cm-1": 356, "symmetry": "E′ (⊥ c)", "relative_intensity": 7, "raman_active": true, "kinetic_energy": "O 89%"}, {"frequency_cm-1": 357, "symmetry": "E″", "relative_intensity": null, "raman_active": true, "kinetic_energy": "O 97%"}, {"frequency_cm-1": 365, "symmetry": "A2′", "relative_intensity": null, "raman_active": false, "kinetic_energy": "O 92%"}, {"frequency_cm-1": 375, "symmetry": "E′ (⊥ c)", "relative_intensity": 16, "raman_active": true, "kinetic_energy": "O 94%"}, {"frequency_cm-1": 384, "symmetry": "E″", "relative_intensity": null, "raman_active": true, "kinetic_energy": "O 95%"}, {"frequency_cm-1": 394, "symmetry": "E′ (⊥ c)", "relative_intensity": 1, "raman_active": true, "kinetic_energy": "O 95%"}, {"frequency_cm-1": 407, "symmetry": "A2″ (∥ c)", "relative_intensity": 2, "raman_active": false, "kinetic_energy": "O 99%"}, {"frequency_cm-1": 412, "symmetry": "A1′", "relative_intensity": null, "raman_active": true, "kinetic_energy": "O 96%"}, {"frequency_cm-1": 413, "symmetry": "A1″", "relative_intensity": null, "raman_active": false, "kinetic_energy": "O 88%"}, {"frequency_cm-1": 428, "symmetry": "A2′", "relative_intensity": null, "raman_active": false, "kinetic_energy": "O 87%"}, {"frequency_cm-1": 433, "symmetry": "A1′", "relative_intensity": null, "raman_active": true, "kinetic_energy": "O 79%, Ta 21%"}, {"frequency_cm-1": 450, "symmetry": "A2′", "relative_intensity": null, "raman_active": false, "kinetic_energy": "O 89%"}, {"frequency_cm-1": 466, "symmetry": "E″", "relative_intensity": null, "raman_active": true, "kinetic_energy": "O 98%", "motion": "stretches Ta–O"}, {"frequency_cm-1": 470, "symmetry": "A1″", "relative_intensity": null, "raman_active": false, "kinetic_energy": "O 96%"}, {"frequency_cm-1": 471, "symmetry": "A2″ (∥ c)", "relative_intensity": 0, "raman_active": false, "kinetic_energy": "O 96%"}, {"frequency_cm-1": 477, "symmetry": "A1′", "relative_intensity": null, "raman_active": true, "kinetic_energy": "O 95%"}, {"frequency_cm-1": 479, "symmetry": "E″", "relative_intensity": null, "raman_active": true, "kinetic_energy": "O 98%", "motion": "stretches Ta–O"}, {"frequency_cm-1": 480, "symmetry": "A2′", "relative_intensity": null, "raman_active": false, "kinetic_energy": "O 94%"}, {"frequency_cm-1": 492, "symmetry": "E′ (⊥ c)", "relative_intensity": 79, "raman_active": true, "kinetic_energy": "O 98%", "motion": "stretches Ta–O"}, {"frequency_cm-1": 493, "symmetry": "E′ (⊥ c)", "relative_intensity": 30, "raman_active": true, "kinetic_energy": "O 98%", "motion": "stretches Ta–O"}, {"frequency_cm-1": 513, "symmetry": "A2″ (∥ c)", "relative_intensity": 81, "raman_active": false, "kinetic_energy": "O 97%", "motion": "stretches Ta–O"}, {"frequency_cm-1": 524, "symmetry": "E″", "relative_intensity": null, "raman_active": true, "kinetic_energy": "O 99%", "motion": "stretches Ta–O"}, {"frequency_cm-1": 555, "symmetry": "A1″", "relative_intensity": null, "raman_active": false, "kinetic_energy": "O 98%"}, {"frequency_cm-1": 556, "symmetry": "E′ (⊥ c)", "relative_intensity": 34, "raman_active": true, "kinetic_energy": "O 99%", "motion": "stretches Ta–O"}, {"frequency_cm-1": 558, "symmetry": "A1′", "relative_intensity": null, "raman_active": true, "kinetic_energy": "O 97%"}, {"frequency_cm-1": 573, "symmetry": "E″", "relative_intensity": null, "raman_active": true, "kinetic_energy": "O 99%", "motion": "stretches Ta–O"}, {"frequency_cm-1": 611, "symmetry": "E′ (⊥ c)", "relative_intensity": 5, "raman_active": true, "kinetic_energy": "O 99%", "motion": "stretches Ta–O"}, {"frequency_cm-1": 625, "symmetry": "A2″ (∥ c)", "relative_intensity": 0, "raman_active": false, "kinetic_energy": "O 100%", "motion": "stretches Ta–O"}, {"frequency_cm-1": 626, "symmetry": "A1″", "relative_intensity": null, "raman_active": false, "kinetic_energy": "O 100%", "motion": "stretches Ta–O"}, {"frequency_cm-1": 630, "symmetry": "A2′", "relative_intensity": null, "raman_active": false, "kinetic_energy": "O 100%", "motion": "stretches Ta–O"}, {"frequency_cm-1": 632, "symmetry": "A1′", "relative_intensity": null, "raman_active": true, "kinetic_energy": "O 100%", "motion": "stretches Ta–O"}, {"frequency_cm-1": 652, "symmetry": "E″", "relative_intensity": null, "raman_active": true, "kinetic_energy": "O 99%", "motion": "stretches Ta–O"}, {"frequency_cm-1": 653, "symmetry": "E″", "relative_intensity": null, "raman_active": true, "kinetic_energy": "O 99%", "motion": "stretches Ta–O"}, {"frequency_cm-1": 675, "symmetry": "E′ (⊥ c)", "relative_intensity": 13, "raman_active": true, "kinetic_energy": "O 99%", "motion": "stretches Ta–O"}, {"frequency_cm-1": 679, "symmetry": "E′ (⊥ c)", "relative_intensity": 0, "raman_active": true, "kinetic_energy": "O 99%", "motion": "stretches Ta–O"}, {"frequency_cm-1": 701, "symmetry": "E″", "relative_intensity": null, "raman_active": true, "kinetic_energy": "O 99%", "motion": "stretches Ta–O"}, {"frequency_cm-1": 706, "symmetry": "E″", "relative_intensity": null, "raman_active": true, "kinetic_energy": "O 99%", "motion": "stretches Ta–O"}, {"frequency_cm-1": 738, "symmetry": "A2′", "relative_intensity": null, "raman_active": false, "kinetic_energy": "O 93%", "motion": "stretches Ta–O"}, {"frequency_cm-1": 840, "symmetry": "A1″", "relative_intensity": null, "raman_active": false, "kinetic_energy": "O 98%", "motion": "stretches Ta–O"}, {"frequency_cm-1": 841, "symmetry": "A1′", "relative_intensity": null, "raman_active": true, "kinetic_energy": "O 99%", "motion": "stretches Ta–O"}, {"frequency_cm-1": 880, "symmetry": "E′ (⊥ c)", "relative_intensity": 18, "raman_active": true, "kinetic_energy": "O 100%", "motion": "stretches Ta–O"}, {"frequency_cm-1": 881, "symmetry": "E′ (⊥ c)", "relative_intensity": 3, "raman_active": true, "kinetic_energy": "O 100%", "motion": "stretches Ta–O"}, {"frequency_cm-1": 920, "symmetry": "E″", "relative_intensity": null, "raman_active": true, "kinetic_energy": "O 100%", "motion": "stretches Ta–O"}, {"frequency_cm-1": 922, "symmetry": "E″", "relative_intensity": null, "raman_active": true, "kinetic_energy": "O 100%", "motion": "stretches Ta–O"}, {"frequency_cm-1": 930, "symmetry": "A2″ (∥ c)", "relative_intensity": 33, "raman_active": false, "kinetic_energy": "O 98%", "motion": "stretches Ta–O"}, {"frequency_cm-1": 992, "symmetry": "A1″", "relative_intensity": null, "raman_active": false, "kinetic_energy": "O 96%", "motion": "stretches Ta–O"}]}, "structure": {"cell": {"a": 6.226, "c": 20.055}, "sites": [["Bi", "2a", 0, 0, 0], ["Ta", "2c", "1/3", "2/3", 0], ["Ta", "12l", 0.0266, 0.3341, 0.1564], ["O", "4g", 0, 0, 0.134], ["O", "4h", "1/3", "2/3", 0.1669], ["O", "6k", 0.0437, 0.2922, 0.25], ["O", "12l", 0.0991, 0.3832, 0.0571], ["O", "12l", 0.4209, 0.0875, 0.6537]], "relaxed_in": "r²SCAN", "starting_structure": "a measured one from the Crystallography Open Database"}, "ground_state": {"method": "r²SCAN", "program": "dft", "energy_above_hull_meV_per_atom": 0, "magnetic_order": "none"}, "notes_on_the_results": {"notes": ["The second strongest line, at 513 cm⁻¹, is 81% as strong as the strongest, so a small error could make them change places.", "The Born charges, as means over directions and each element's atoms, are 5.01 for Bi, 7.40 for Ta and −2.99 for O. A line's dipole needn't follow from the mean Born charges, since their principal values run from −6.55 to −0.95 for O.", "The remaining notes are on the crystal's structure and ground state.", "The ground state's band edges weren't searched for again with spin–orbit coupling, so its gap with that may be too wide.", "Without spin–orbit coupling, a wide gap in r²SCAN of an oxide of Bi is typically within about 10% of the measured edge of absorption."]}, "run_times": {"this_property": ["r²SCAN DFPT Γ-point phonons, permittivity and Born charges with their ground state (54 atoms, 32 k-points, further k-points of its own for the field's response): 8.1 min on 16 vCPUs (AMD EPYC)."]}}